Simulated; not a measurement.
{"material": "Sn(100) on Ti-ended Ti₃SiC₂(0001) (312 MAX structure)", "family": "metal films on conducting carbides and nitrides", "design": {"metal": "Sn(100)", "substrate": "Ti3SiC2(0001):Ti"}, "interface": "Sn(100) on Ti-ended Ti₃SiC₂(0001) (312 MAX structure)", "metal_structure": "β-tin", "model": "A clean film on a clean face, at 0 K. It is strained to a common cell with at least six of its atoms to a layer, and never to a smaller one or a multiple of that, even where the two lattices match, so it usually meets the face at many different sites. The work of adhesion is the work to part them, or twice the metal's surface energy if that is less. The contact angle follows from it by the Young–Dupré equation.", "method": "r²SCAN+rVV10 with PAW at 450 eV, in the DFT code. The learned potential PET-MAD searched for the face's reconstruction and the film's placing, and DFT relaxed the lowest that it found, with the ceramic's lower half held and the film's outer layers rigid. There is no dipole correction. Each material's crystal and surface energy, and an insulator's band edges, were calculated once beforehand, and aren't among this design's timed runs.", "check_against_measurements": {"summary": "The work of adhesion was compared with published wetting, mostly read at second hand (Samsonov 1980, Xiao 1996, Nicholas 1998, Frage 2002, and others). Nearly all is of liquid drops, whose works were divided by 0.78, the median ratio of the liquids' measured tensions to the calculated surface energies. Only six pairs on these crystals were scored, too few for a verdict. Changes between Ag, Cu, Co and Ni on TiN were 0.89 J/m² off, against 1.68 for predicting none. The one change of substrate was 2.7 J/m² off, against a single doubtful angle for Co on ZrN, so the least change is supported only for a change of metal. On TiN and TiC, Ag, Cu, Co and Sn came out 0.5 to 1.2 J/m² too high. Pairs that reacted in the laboratory or were disputed were left out, though some are allowed here, such as Co on TiC. The angle was not scored, and the height is unchecked. Those six are all on the rock salt structure. Two that were found later, Cu on Mo₂C and Ag on Ti₂SnC, were missed by 0.1 and 0.2 J/m². The second was calculated to wet fully, so its value is just twice silver's surface energy. The other structures are unchecked, as are films of Sb, Bi and compounds.", "properties": {"work of adhesion": {"bar": "missed, with an error in a change of 1.30 J/m² where at most 0.45 was allowed, on 4 independent changes where 8 were needed", "least_change_taken_as_resolved": "1.5 J/m²"}}}, "warnings": ["This face's ending names its highest atoms, or an ionic crystal's highest cation, which needn't make up its whole outer plane."], "caution": "Some of these results are doubtful; see the notes after them.", "work_of_adhesion_J_per_m2": 1.19, "work_to_part_J_per_m2": 3.32, "work_to_part_before_sides_relax_J_per_m2": 3.56, "work_to_part_by_PET_MAD_J_per_m2": 3.0, "contact_angle_degrees": 0, "metal_surface_energy_J_per_m2": 0.59, "ceramic_surface_energy_mean_of_both_faces_J_per_m2": 3.21, "first_layer_above_highest_ceramic_atom_angstrom": 2.34, "first_layer_to_nearest_ceramic_atom": {"Sn–Ti": {"least_angstrom": 2.75, "mean_angstrom": 2.8}, "Sn–C": {"least_angstrom": 3.47, "mean_angstrom": 3.62}, "Sn–Si": {"least_angstrom": 9.12, "mean_angstrom": 9.2}}, "in_the_top_angstrom_of_a_cell_of_the_bare_face": "1 Ti", "area_angstrom2": 97.4, "film_principal_strains": [0.0436, 0.0084], "angle_as_laid_between_film_shortest_in_plane_bond_and_face_shortest_repeat_degrees": 14.6, "k_mesh": [4, 2, 1], "crystals": ["Ti₃SiC₂ is indexed in P63/mmc, with a = 3.062 Å, c = 17.650 Å, as DFT relaxed it. It started from the Crystallography Open Database's entry 9009647, which PET-MAD relaxed first."], "structure_relaxed_by_PET_MAD": {"cell_angstrom": [[3.062, 5.303, 0.0], [-13.777, 7.954, 0.0], [0.0, 0.0, 37.801]], "elements": ["Ti", "Ti", "Ti", "Ti", "Ti", "Ti", "Ti", "Ti", "Ti", "Ti", "Ti", "Ti", "C", "C", "C", "C", "C", "C", "C", "C", "C", "C", "C", "C", "Ti", "Ti", "Ti", "Ti", "Ti", "Ti", "Ti", "Ti", "Ti", "Ti", "Ti", "Ti", "C", "C", "C", "C", "C", "C", "C", "C", "C", "C", "C", "C", "Ti", "Ti", "Ti", "Ti", "Ti", "Ti", "Ti", "Ti", "Ti", "Ti", "Ti", "Ti", "Si", "Si", "Si", "Si", "Si", "Si", "Si", "Si", "Si", "Si", "Si", "Si", "Ti", "Ti", "Ti", "Ti", "Ti", "Ti", "Ti", "Ti", "Ti", "Ti", "Ti", "Ti", "C", "C", "C", "C", "C", "C", "C", "C", "C", "C", "C", "C", "Ti", "Ti", "Ti", "Ti", "Ti", "Ti", "Ti", "Ti", "Ti", "Ti", "Ti", "Ti", "C", "C", "C", "C", "C", "C", "C", "C", "C", "C", "C", "C", "Ti", "Ti", "Ti", "Ti", "Ti", "Ti", "Ti", "Ti", "Ti", "Ti", "Ti", "Ti", "Si", "Si", "Si", "Si", "Si", "Si", "Si", "Si", "Si", "Si", "Si", "Si", "Sn", "Sn", "Sn", "Sn", "Sn", "Sn", "Sn", "Sn", "Sn", "Sn", "Sn", "Sn", "Sn", "Sn", "Sn", "Sn", "Sn", "Sn", "Sn", "Sn", "Sn", "Sn", "Sn", "Sn", "Sn", "Sn", "Sn", "Sn", "Sn", "Sn", "Sn", "Sn", "Sn", "Sn", "Sn", "Sn", "Sn", "Sn", "Sn", "Sn"], "positions_angstrom": [[-12.251, 8.849, 21.236], [-10.68, 11.503, 21.217], [-7.67, 11.478, 21.273], [-7.678, 6.184, 21.221], [-9.206, 8.812, 21.266], [-6.174, 8.851, 21.219], [-3.095, 8.818, 21.334], [-3.044, 3.556, 21.301], [-4.635, 6.19, 21.319], [-1.521, 6.19, 21.308], [1.519, 6.17, 21.249], [0.031, 3.502, 21.284], [-10.713, 9.722, 20.163], [-9.17, 12.378, 20.136], [-9.205, 7.064, 20.152], [-6.143, 7.071, 20.188], [-7.691, 9.716, 20.15], [-4.608, 9.712, 20.201], [-4.604, 4.41, 20.248], [-1.516, 4.417, 20.223], [-3.076, 7.064, 20.234], [0.005, 7.076, 20.215], [-0.002, 1.757, 20.167], [1.541, 4.407, 20.182], [-9.186, 10.6, 18.868], [-10.716, 7.951, 18.87], [-7.671, 7.95, 18.867], [-4.594, 7.946, 18.902], [-6.141, 10.602, 18.869], [-6.124, 5.29, 18.902], [-3.068, 5.304, 18.923], [-0.006, 5.298, 18.9], [-1.538, 7.954, 18.925], [-1.532, 2.656, 18.901], [-12.248, 10.604, 18.87], [-10.714, 13.257, 18.87], [-12.251, 8.838, 17.573], [-10.722, 11.488, 17.573], [-7.658, 11.484, 17.569], [-7.656, 6.175, 17.59], [-9.189, 8.833, 17.567], [-6.125, 8.828, 17.589], [-3.064, 8.83, 17.616], [-3.07, 3.535, 17.62], [-4.594, 6.178, 17.616], [-1.538, 6.185, 17.621], [1.522, 6.188, 17.597], [-0.008, 3.537, 17.597], [-10.722, 9.722, 16.467], [-9.192, 12.374, 16.469], [-9.184, 7.063, 16.471], [-6.121, 7.061, 16.493], [-7.653, 9.715, 16.47], [-4.59, 9.712, 16.492], [-4.595, 4.415, 16.507], [-1.543, 4.422, 16.503], [-3.064, 7.066, 16.507], [-0.011, 7.074, 16.505], [-0.013, 1.773, 16.481], [1.519, 4.425, 16.482], [-9.184, 10.606, 14.447], [-10.717, 7.949, 14.447], [-7.642, 7.941, 14.451], [-4.586, 7.944, 14.459], [-9.174, 5.293, 14.451], [-6.117, 5.296, 14.459], [-3.068, 5.304, 14.464], [-0.018, 5.312, 14.46], [-4.597, 2.65, 14.464], [-1.55, 2.66, 14.46], [1.519, 2.658, 14.451], [-0.012, 0.004, 14.451], [-10.715, 9.722, 12.421], [-12.246, 7.07, 12.421], [-9.184, 7.07, 12.421], [-6.123, 7.07, 12.421], [-7.654, 9.722, 12.421], [-7.654, 4.419, 12.421], [-4.592, 4.419, 12.421], [-1.531, 4.419, 12.421], [-3.062, 7.07, 12.421], [-3.062, 1.768, 12.421], [0.0, 1.768, 12.421], [1.531, 4.419, 12.421], [-12.246, 8.838, 11.312], [-10.715, 11.489, 11.312], [-7.654, 11.489, 11.312], [-7.654, 6.186, 11.312], [-9.185, 8.838, 11.312], [-6.123, 8.838, 11.312], [-3.062, 8.838, 11.312], [-3.062, 3.535, 11.312], [-4.592, 6.186, 11.312], [-1.531, 6.186, 11.312], [1.531, 6.186, 11.312], [-0.0, 3.535, 11.312], [-9.184, 10.605, 10.032], [-10.715, 7.954, 10.032], [-7.654, 7.954, 10.032], [-4.592, 7.954, 10.032], [-9.184, 5.303, 10.032], [-6.123, 5.303, 10.032], [-3.061, 5.303, 10.032], [0.0, 5.303, 10.032], [-4.592, 2.651, 10.032], [-1.531, 2.651, 10.032], [1.531, 2.651, 10.032], [0.0, -0.0, 10.032], [-10.715, 9.721, 8.748], [-9.185, 12.373, 8.748], [-9.185, 7.07, 8.748], [-6.123, 7.07, 8.748], [-7.654, 9.721, 8.748], [-4.592, 9.721, 8.748], [-4.592, 4.419, 8.748], [-1.531, 4.419, 8.748], [-3.062, 7.07, 8.748], [-0.0, 7.07, 8.748], [-0.0, 1.767, 8.748], [1.531, 4.419, 8.748], [-12.246, 8.838, 7.644], [-10.716, 11.489, 7.644], [-7.654, 11.489, 7.644], [-7.654, 6.186, 7.644], [-9.185, 8.838, 7.644], [-6.123, 8.838, 7.644], [-3.062, 8.838, 7.644], [-3.062, 3.535, 7.644], [-4.593, 6.186, 7.644], [-1.531, 6.186, 7.644], [1.53, 6.186, 7.644], [-0.0, 3.535, 7.644], [-9.186, 10.604, 5.5], [-10.717, 7.952, 5.5], [-7.655, 7.952, 5.5], [-4.594, 7.952, 5.5], [-6.125, 10.604, 5.5], [-6.125, 5.301, 5.5], [-3.063, 5.301, 5.5], [-0.002, 5.301, 5.5], [-1.532, 7.952, 5.5], [-1.532, 2.65, 5.5], [1.529, 2.65, 5.5], [3.06, 5.301, 5.5], [-3.356, 10.559, 23.67], [-6.071, 12.137, 23.667], [-9.306, 12.632, 23.682], [-11.65, 15.393, 23.722], [-15.067, 15.97, 23.721], [-5.042, 7.989, 23.659], [-7.801, 9.591, 23.678], [-11.548, 10.357, 23.614], [-13.631, 13.048, 23.634], [-16.784, 13.421, 23.671], [-3.461, 6.616, 26.404], [-6.153, 8.431, 26.411], [-8.996, 9.956, 26.46], [-11.805, 11.366, 26.422], [-14.419, 13.147, 26.476], [-2.359, 9.554, 26.428], [-5.038, 11.321, 26.402], [-7.876, 12.8, 26.414], [-10.654, 14.258, 26.48], [-13.31, 16.01, 26.404], [-3.205, 10.076, 29.367], [-5.96, 11.667, 29.367], [-8.716, 13.258, 29.367], [-11.471, 14.848, 29.367], [-14.227, 16.439, 29.367], [-5.425, 7.822, 29.367], [-8.18, 9.413, 29.367], [-10.936, 11.004, 29.367], [-13.691, 12.595, 29.367], [-16.446, 14.186, 29.367], [-3.358, 6.629, 32.301], [-6.114, 8.22, 32.301], [-8.869, 9.811, 32.301], [-11.624, 11.402, 32.301], [-14.38, 12.993, 32.301], [-2.516, 9.678, 32.301], [-5.272, 11.269, 32.301], [-8.027, 12.86, 32.301], [-10.782, 14.451, 32.301], [-13.538, 16.042, 32.301]]}, "structure_relaxed_by_DFT": {"cell_angstrom": [[3.062, 5.303, 0.0], [-13.777, 7.954, 0.0], [0.0, 0.0, 37.801]], "elements": ["Ti", "Ti", "Ti", "Ti", "Ti", "Ti", "Ti", "Ti", "Ti", "Ti", "Ti", "Ti", "C", "C", "C", "C", "C", "C", "C", "C", "C", "C", "C", "C", "Ti", "Ti", "Ti", "Ti", "Ti", "Ti", "Ti", "Ti", "Ti", "Ti", "Ti", "Ti", "C", "C", "C", "C", "C", "C", "C", "C", "C", "C", "C", "C", "Ti", "Ti", "Ti", "Ti", "Ti", "Ti", "Ti", "Ti", "Ti", "Ti", "Ti", "Ti", "Si", "Si", "Si", "Si", "Si", "Si", "Si", "Si", "Si", "Si", "Si", "Si", "Ti", "Ti", "Ti", "Ti", "Ti", "Ti", "Ti", "Ti", "Ti", "Ti", "Ti", "Ti", "C", "C", "C", "C", "C", "C", "C", "C", "C", "C", "C", "C", "Ti", "Ti", "Ti", "Ti", "Ti", "Ti", "Ti", "Ti", "Ti", "Ti", "Ti", "Ti", "C", "C", "C", "C", "C", "C", "C", "C", "C", "C", "C", "C", "Ti", "Ti", "Ti", "Ti", "Ti", "Ti", "Ti", "Ti", "Ti", "Ti", "Ti", "Ti", "Si", "Si", "Si", "Si", "Si", "Si", "Si", "Si", "Si", "Si", "Si", "Si", "Sn", "Sn", "Sn", "Sn", "Sn", "Sn", "Sn", "Sn", "Sn", "Sn", "Sn", "Sn", "Sn", "Sn", "Sn", "Sn", "Sn", "Sn", "Sn", "Sn", "Sn", "Sn", "Sn", "Sn", "Sn", "Sn", "Sn", "Sn", "Sn", "Sn", "Sn", "Sn", "Sn", "Sn", "Sn", "Sn", "Sn", "Sn", "Sn", "Sn"], "positions_angstrom": [[-12.242, 8.866, 21.194], [-10.655, 11.524, 21.186], [-7.643, 11.493, 21.202], [-7.632, 6.203, 21.197], [-9.186, 8.823, 21.203], [-6.14, 8.874, 21.195], [-3.056, 8.817, 21.254], [-3.011, 3.566, 21.223], [-4.604, 6.199, 21.243], [-1.493, 6.203, 21.234], [1.543, 6.191, 21.182], [0.049, 3.516, 21.21], [-10.696, 9.741, 20.149], [-9.149, 12.397, 20.11], [-9.175, 7.071, 20.126], [-6.112, 7.093, 20.153], [-7.664, 9.731, 20.123], [-4.577, 9.731, 20.171], [-4.578, 4.421, 20.193], [-1.486, 4.436, 20.168], [-3.051, 7.066, 20.178], [0.027, 7.093, 20.157], [0.018, 1.771, 20.116], [1.564, 4.419, 20.148], [-9.166, 10.616, 18.832], [-10.7, 7.962, 18.833], [-7.642, 7.961, 18.838], [-4.578, 7.959, 18.862], [-6.11, 10.614, 18.84], [-6.106, 5.306, 18.861], [-3.046, 5.316, 18.869], [0.016, 5.312, 18.848], [-1.517, 7.965, 18.869], [-1.51, 2.666, 18.846], [-12.226, 10.617, 18.832], [-10.693, 13.268, 18.828], [-12.23, 8.846, 17.563], [-10.699, 11.5, 17.562], [-7.639, 11.498, 17.563], [-7.637, 6.19, 17.577], [-9.17, 8.845, 17.566], [-6.106, 8.84, 17.578], [-3.046, 8.845, 17.6], [-3.049, 3.545, 17.593], [-4.579, 6.193, 17.597], [-1.518, 6.197, 17.593], [1.543, 6.199, 17.574], [0.014, 3.549, 17.577], [-10.702, 9.73, 16.469], [-9.169, 12.381, 16.456], [-9.167, 7.073, 16.469], [-6.105, 7.073, 16.476], [-7.636, 9.726, 16.473], [-4.574, 9.724, 16.486], [-4.579, 4.426, 16.497], [-1.523, 4.431, 16.485], [-3.05, 7.077, 16.495], [0.006, 7.083, 16.483], [0.01, 1.781, 16.472], [1.541, 4.431, 16.472], [-9.176, 10.583, 14.436], [-10.69, 7.974, 14.436], [-7.654, 7.972, 14.439], [-4.572, 7.963, 14.445], [-9.171, 5.291, 14.44], [-6.104, 5.284, 14.445], [-3.063, 5.31, 14.448], [0.007, 5.306, 14.442], [-4.606, 2.668, 14.447], [-1.526, 2.656, 14.442], [1.524, 2.657, 14.438], [-0.001, 0.018, 14.437], [-10.715, 9.722, 12.421], [-12.246, 7.07, 12.421], [-9.184, 7.07, 12.421], [-6.123, 7.07, 12.421], [-7.654, 9.722, 12.421], [-7.654, 4.419, 12.421], [-4.592, 4.419, 12.421], [-1.531, 4.419, 12.421], [-3.062, 7.07, 12.421], [-3.062, 1.768, 12.421], [0.0, 1.768, 12.421], [1.531, 4.419, 12.421], [-12.246, 8.838, 11.312], [-10.715, 11.489, 11.312], [-7.654, 11.489, 11.312], [-7.654, 6.186, 11.312], [-9.185, 8.838, 11.312], [-6.123, 8.838, 11.312], [-3.062, 8.838, 11.312], [-3.062, 3.535, 11.312], [-4.592, 6.186, 11.312], [-1.531, 6.186, 11.312], [1.531, 6.186, 11.312], [-0.0, 3.535, 11.312], [-9.184, 10.605, 10.032], [-10.715, 7.954, 10.032], [-7.654, 7.954, 10.032], [-4.592, 7.954, 10.032], [-9.184, 5.303, 10.032], [-6.123, 5.303, 10.032], [-3.061, 5.303, 10.032], [0.0, 5.303, 10.032], [-4.592, 2.651, 10.032], [-1.531, 2.651, 10.032], [1.531, 2.651, 10.032], [0.0, -0.0, 10.032], [-10.715, 9.721, 8.748], [-9.185, 12.373, 8.748], [-9.185, 7.07, 8.748], [-6.123, 7.07, 8.748], [-7.654, 9.721, 8.748], [-4.592, 9.721, 8.748], [-4.592, 4.419, 8.748], [-1.531, 4.419, 8.748], [-3.062, 7.07, 8.748], [0.0, 7.07, 8.748], [0.0, 1.767, 8.748], [1.531, 4.419, 8.748], [-12.246, 8.838, 7.644], [-10.716, 11.489, 7.644], [-7.654, 11.489, 7.644], [-7.654, 6.186, 7.644], [-9.185, 8.838, 7.644], [-6.123, 8.838, 7.644], [-3.062, 8.838, 7.644], [-3.062, 3.535, 7.644], [-4.593, 6.186, 7.644], [-1.531, 6.186, 7.644], [1.53, 6.186, 7.644], [-0.0, 3.535, 7.644], [-9.186, 10.604, 5.5], [-10.717, 7.952, 5.5], [-7.655, 7.952, 5.5], [-4.594, 7.952, 5.5], [-6.125, 10.604, 5.5], [-6.125, 5.301, 5.5], [-3.063, 5.301, 5.5], [-0.002, 5.301, 5.5], [-1.532, 7.952, 5.5], [-1.532, 2.65, 5.5], [1.529, 2.65, 5.5], [3.06, 5.301, 5.5], [-3.301, 10.369, 23.598], [-6.024, 11.931, 23.59], [-9.073, 12.676, 23.572], [-11.437, 15.23, 23.606], [-14.892, 15.992, 23.615], [-5.176, 7.871, 23.616], [-7.901, 9.53, 23.588], [-11.474, 10.452, 23.586], [-13.633, 13.016, 23.559], [-16.762, 13.566, 23.607], [-3.489, 6.603, 26.372], [-6.28, 8.241, 26.385], [-9.057, 9.833, 26.354], [-11.859, 11.332, 26.376], [-14.536, 12.954, 26.362], [-2.51, 9.633, 26.39], [-5.305, 11.209, 26.376], [-8.071, 12.747, 26.36], [-10.804, 14.306, 26.403], [-13.583, 15.88, 26.373], [-3.293, 10.042, 29.29], [-6.049, 11.633, 29.29], [-8.804, 13.224, 29.29], [-11.56, 14.815, 29.29], [-14.315, 16.405, 29.29], [-5.513, 7.789, 29.29], [-8.268, 9.379, 29.29], [-11.024, 10.97, 29.29], [-13.779, 12.561, 29.29], [-16.535, 14.152, 29.29], [-3.446, 6.595, 32.223], [-6.202, 8.186, 32.223], [-8.957, 9.777, 32.223], [-11.713, 11.368, 32.223], [-14.468, 12.959, 32.223], [-2.605, 9.645, 32.223], [-5.36, 11.235, 32.223], [-8.115, 12.826, 32.223], [-10.871, 14.417, 32.223], [-13.626, 16.008, 32.223]]}, "work_of_adhesion_is_capped": "The calculated work to part is larger than the metal's own work of cohesion, so the work of adhesion is the latter. The work to part is the interface's, and a margin of under about 0.1 J/m² doesn't settle which would break first.", "notes_on_the_results": {"known_limit": "The work to part is the strained film's, while the metal's surface energy is the unstrained one. The contact angle, the cap on the work of adhesion and any interface energy therefore mix the two, and may be biased where the strain changes the film's area by over 5%, as it does in this cell. The size of that bias wasn't calculated. ", "warnings": ["The first layer's atoms have moved sideways against one another by 0.5 Å in rms, so that layer has turned or rearranged under the rest of the film, and the results are for that structure. In PET-MAD this placing takes 3.00 J/m² to part, against a median of 2.99 for all 16."]}, "run_times": ["search of a film's placings with PET-MAD (184 atoms): 149 s on 16 vCPUs (AMD EPYC).", "r²SCAN+rVV10 relaxation of a slab, 5 runs (40 to 184 atoms): 56 to 670 s each on 16 vCPUs (AMD EPYC, Intel Xeon)."]}